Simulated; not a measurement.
{"formula": "HgCdTe2", "space_group": "P3m1", "property": "point defect", "of": {"defect": "Te vacancy", "site": ["Te", "1b", "1/3", "2/3", 0.8731]}, "method": {"name": "HSE06 supercell at one k-point, with the atoms held where r²SCAN+rVV10 left them after a search in PBEsol, and corrected for its size", "program": "VASP 6.6.1, with our DFT code for the band gap and the permittivities, and pydefect 0.10.1 for the correction", "known_error": "Seven anion vacancies' levels were 0.5 eV from measured ones on average."}, "notes": ["Only the nearest neighbours are listed, so longer bonds may be left out.", "The remaining notes are on the crystal's structure and ground state.", "With spin–orbit coupling a gap in r²SCAN+rVV10 is usually too narrow, so it needn't be nearer the real one than the gap without."], "caution": "Some of these results are doubtful; see the notes after them.", "values": {"host_band_gap_eV": 0.61, "stable_charges": [2, 0], "further_charges_may_be_stable": true, "transition_levels": [{"charges": "+2/0", "above_valence_band_eV": 0.58, "below_conduction_band_eV": 0.03}]}, "structure": {"cell": {"a": 4.606, "c": 7.556}, "sites": [["Hg", "1a", 0, 0, 0], ["Cd", "1b", "1/3", "2/3", 0.4985], ["Te", "1a", 0, 0, 0.3747], ["Te", "1b", "1/3", "2/3", 0.8731]], "relaxed_in": "r²SCAN+rVV10", "starting_structure": "a calculated one from the Open Quantum Materials Database"}, "ground_state": {"method": "r²SCAN+rVV10", "program": "our DFT code", "energy_above_hull_meV_per_atom": 9, "magnetic_order": "none"}, "notes_on_the_results": {"notes": ["Charges from +2 to 0 were calculated, in a supercell of 48 atoms whose images lie 11.9 Å apart. There, at one mean-value k-point, away from Γ, VASP relaxed nine defect structures with PBEsol, and then, with r²SCAN+rVV10, the best at each charge that the defect held. A relaxation stops, often at its first step in the second functional, once it is predicted to gain under 4 meV more in the first or 8 meV in the second, and that gain is counted. One that runs out of steps may have up to 50 meV left. The size correction (after Kumagai and Oba) uses a static permittivity of 14.0 to 14.4 by axis, from our DFT code's perturbation theory with r²SCAN. That functional gives this crystal a direct gap of only 0.24 eV, so the permittivity is a rough one, from a coarse k-mesh that avoids the points of high symmetry. Of two sites it is on the one that is lowest at a charge of +2, by 0.34 eV in PBEsol. Its other charges were started only there, and on another site its levels may differ.", "VASP then ran HSE06 on two of the defect's structures and on the perfect cell, with the atoms held. Those are the states that were stable in r²SCAN or might become so, and the hybrid hasn't tested any other charge. The valence-band top is the perfect cell's highest level, moved by r²SCAN's step from its k-point to the true top, and the gap of 0.6 eV is HSE06's by our DFT code. Spin–orbit coupling is left out, and may narrow that gap by up to a few tenths of an eV.", "As the Fermi level rises through the gap, the defect's charge goes from +2 to 0. (+2/0) lies 0.58 eV above the valence-band top and 0.03 eV below the conduction-band bottom. It takes more than one electron at once, but there the charge +1 lies 0.02 eV higher by a hydrogen-like estimate, so near that a negative U isn't shown. No negative state was found to be stable in the gap.", "Counting from the valence-band top, the study from r²SCAN+rVV10's energies, in the same gap, has (+2/0) at 0.29 eV.", "At a charge of +2, its 3 nearest Hg (at first 2.83 Å away) move about 0.7 Å outwards, and its nearest Cd (at first 2.83 Å away) moves about 0.7 Å outwards. At a charge of 0, one Hg atom nearby moves 2.0 Å towards the site, and then has 1 Cd at 2.89 Å and 2 Te at 3.48 Å.", "No run was made at a negative charge, since the search stops where PBEsol shows no level of the defect's own for more electrons, so such a state isn't ruled out.", "Another form of this crystal is 5 meV per atom lower, so this one may be unstable to a distortion that this supercell can't hold.", "The remaining notes are on the crystal's structure and ground state.", "In r²SCAN+rVV10, a gap as narrow as this crystal's is often half the real one, or less."]}, "run_times": {"this_property": ["Our DFT code, r²SCAN single point, 2 runs (4 atoms): 4 s (75 k-points) and 8 s (320 k-points) on 4 vCPUs (AMD EPYC).", "Our DFT code, r²SCAN single point with band energies, 4 runs (4 atoms, 196 k-points): from 7 s (bands at 7 k-points) to 11 s (bands at 117 k-points) on 4 vCPUs (AMD EPYC), summing to 35 s.", "Our DFT code, HSE06 single point (4 atoms, 144 k-points): 26 s on 16 vCPUs (AMD EPYC).", "Our DFT code, HSE06 single point with band energies (4 atoms, 144 k-points, bands at 4 k-points): 45 s on 16 vCPUs (AMD EPYC).", "Our DFT code, r²SCAN DFPT permittivity and Born charges with their ground state (4 atoms, 75 k-points): 2.5 min on 4 vCPUs (AMD EPYC).", "Our DFT code, r²SCAN DFPT Γ-point phonons with their ground state (4 atoms, 75 k-points): 6.7 min on 4 vCPUs (AMD EPYC).", "pydefect, finite-size charge corrections, 9 runs: 2 to 5 s each on 4 vCPUs, summing to 25 s.", "Its runs, timed or not, include those on the perfect crystal, and the semilocal search for the defect's structures."]}}